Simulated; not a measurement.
{"formula": "Zr2Rh3Ir3", "space_group": "Pmmm", "property": "relaxed structure and formation energy", "method": {"name": "r²SCAN", "program": "dft", "known_error": "On alloys and other crystals with few anions or none in our tests, it missed measured formation enthalpies by 0.05 eV per atom and volumes by 1.5% on average. Its competing phases and elements may have used any of our builds. Put on one zero, their energies agreed within 0.13 meV per atom in nine of ten, but about one magnetic run in fifty ended in another state."}, "notes": ["A learned potential took the relaxation's first steps, and DFT finished it. No distortion of lower symmetry was looked for, except any that an order of spins or orbitals brings, so the crystal may be unstable against one.", "The values with spin–orbit coupling rest on a further run, with no atom moved. All the others leave it out.", "The hull is built from a list of measured and predicted phases of these elements, in the same method. Most of those were relaxed by a learned potential and then loosely by DFT, which in a few left the potential's cell as it was.", "In our tests the cohesive energies of 22 transition metals missed by 0.4 eV per atom on average, and a compound carries its elements' errors in proportion.", "The states at the Fermi level are averaged over about 0.1 eV.", "A label such as Rh1 counts that element's sites, in the structure's order.", "The formation energy is relative to ω-Zr (lower in r²SCAN than its usual form), fcc Rh and fcc Ir.", "Our list of phases has no other structure of this formula, so none was compared."], "structure": {"cell": {"a": 3.937, "b": 3.954, "c": 7.873}, "sites": [["Zr", "2q", 0, 0, 0.2494], ["Rh", "1b", 0.5, 0, 0], ["Rh", "1d", 0.5, 0, 0.5], ["Rh", "1e", 0, 0.5, 0], ["Ir", "1g", 0, 0.5, 0.5], ["Ir", "2t", 0.5, 0.5, 0.2506]], "relaxed_in": "r²SCAN", "before_relaxation": {"source": "a calculated one from the Alexandria database", "space_group": "Pmmm", "cell": {"a": 3.973, "b": 3.987, "c": 7.941}, "sites": [["Zr", "2q", 0, 0, 0.2496], ["Rh", "1b", 0.5, 0, 0], ["Rh", "1d", 0.5, 0, 0.5], ["Rh", "1e", 0, 0.5, 0], ["Ir", "1g", 0, 0.5, 0.5], ["Ir", "2t", 0.5, 0.5, 0.2507]]}}, "values": {"formation_energy_eV_per_atom": -0.774, "energy_above_hull_meV_per_atom": 0, "cohesive_energy_eV_per_atom": 6.91, "band_gap_eV": 0.0, "states_at_fermi_level_per_eV_per_atom": 0.7, "unenhanced_sommerfeld_coefficient_mJ_per_K2_per_mol_of_atoms": 1.64, "density_g_per_cm3": 14.46, "volume_Å3_per_atom": 15.32, "magnetic_order": "none", "formation_energy_with_spin_orbit_eV_per_atom": -0.77, "band_gap_with_spin_orbit_eV": 0.0, "states_at_fermi_level_with_spin_orbit_per_eV_per_atom": 0.69, "dimensions_of_bonding": 3, "is_polar": false, "nearest_neighbours_Å": {"Ir–Ir": 2.78, "Zr–Rh": 2.78, "Rh–Ir": 2.79}, "neighbours": {"Zr": "6 Rh (2 at 2.78 and 4 at 2.79 Å) and 6 Ir at 2.79 Å [cuboctahedron]", "Rh1": "4 Zr at 2.78 Å, 4 Rh at 2.79 Å and 4 Ir at 2.79 Å [cuboctahedron]", "Rh2": "8 Ir at 2.79 Å and 4 Zr at 2.79 Å [cuboctahedron]", "Rh3": "4 Zr at 2.79 Å, 4 Ir at 2.79 Å and 4 Rh at 2.79 Å [cuboctahedron]", "Ir1": "4 Ir at 2.78 Å, 4 Rh at 2.79 Å and 4 Zr at 2.79 Å [cuboctahedron]", "Ir2": "2 Ir at 2.78 Å, 6 Rh at 2.79 Å and 4 Zr at 2.79 Å [cuboctahedron]"}, "shortest_distances_of_other_pairs_Å": {"Zr–Zr": 3.93}, "lowest_mixture_of_other_formulas": [{"formula": "ZrRhIr2", "space_group": "P4/mmm", "share_of_atoms": 0.667, "formation_energy_eV_per_atom": -0.785, "structure_is_by_analogy": true}, {"formula": "Zr2Rh5Ir", "space_group": "Pbam", "share_of_atoms": 0.333, "formation_energy_eV_per_atom": -0.752, "structure_is_by_analogy": true}], "energy_above_that_mixture_meV_per_atom": 0}, "notes_on_the_results": {"notes": ["The relaxed crystal is itself among the listed phases, one built by analogy with a form of Hf₂Rh₃Ir₃.", "No lower state came from starting with parallel or opposed spins."]}, "run_times": {"relaxation_and_ground_state": ["The learned potential PET-MAD, first guess at the structure, which DFT may not use (8 atoms): 21 s on 4 vCPUs (AMD EPYC).", "r²SCAN single point, 20 runs (8 atoms): from 8 s (320 k-points, light settings) to 24 s (294 k-points, spin-polarised, light settings) on 4 vCPUs (AMD EPYC), summing to 5.5 min.", "r²SCAN single point, 4 runs (16 atoms, spin-polarised, light settings): from 12 s (160 k-points) to 22 s (150 k-points) on 16 vCPUs (AMD EPYC), summing to 71 s.", "r²SCAN relaxation (8 atoms, 294 k-points, 5 steps): 11 s on 16 vCPUs (AMD EPYC).", "r²SCAN single point with band energies (8 atoms, 392 k-points, bands at 296 k-points): 11 s on 16 vCPUs (AMD EPYC).", "r²SCAN single point with density of states (8 atoms, 144 k-points, 1,152-point k-mesh for the density of states): 24 s on 4 vCPUs (AMD EPYC).", "r²SCAN+SOC single point with density of states (8 atoms, 144 k-points, 1,152-point k-mesh for the density of states): 22 s on 16 vCPUs (AMD EPYC).", "Together these used 56 vCPU-minutes."]}}